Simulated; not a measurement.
{"formula": "Zr2SbAs", "space_group": "R3m", "property": "orbital make-up of the electronic states", "method": {"name": "r²SCAN, with Löwdin's projections of the states", "program": "our DFT code", "known_error": "In our tests on 61 crystals, our DFT code and VASP agreed within 0.05 eV on a centre and 1 point on a share nine times in ten, but another choice of orbitals often changes a share by 10 to 60% of itself, and typically moves a centre by 0.1 eV, or by 0.3 for an early metal's d and 0.7 for a metal's p."}, "notes": ["Our DFT code projects the states on free atoms' orbitals, made orthogonal by Löwdin's method, and our own script averages over energy, so counts and shares are approximate.", "A shell's centre is the mean energy of the middle 80% of its filled states, over all its element's atoms, and its marks are the means around their 10% and 90% points. Its count includes its share of the bonds, so a formally empty shell has one too.", "Energies are from the Fermi level, and states are counted down to −17 eV. A shell may have gaps between its marks, so its centre is a mean and needn't be a level. Weight in a distant band can pull a mark far out, and the centre too.", "Densities of states are of both spins, and are converged to about 5%, except beside narrow peaks and in dips. Those at the Fermi level are averaged over about 0.1 eV, so beside a steep edge they take in its tail.", "The rest of the states lies in shells that aren't named, such as most elements' outer s, or in no orbital, as between the atoms. Most metals' empty p shells aren't projected on, so their neighbours' counts and shares take in part of that weight.", "These states are calculated without spin–orbit coupling, which would split Sb 5p."], "caution": "The crystal's structure or ground state is in some doubt; see the notes after the results.", "values": {"filled_shells": {"Zr 4d": {"electrons_per_atom": 3.1, "centre_eV": -2.72, "lower_mark_eV": null, "upper_mark_eV": -0.6}, "Sb 5s": {"electrons_per_atom": 1.5, "centre_eV": -9.8, "lower_mark_eV": -10.5, "upper_mark_eV": -8.0}, "Sb 5p": {"electrons_per_atom": 3.6, "centre_eV": -3.01, "lower_mark_eV": -5.0, "upper_mark_eV": -1.4}, "As 4s": {"electrons_per_atom": 1.5, "centre_eV": -12.03, "lower_mark_eV": -12.5, "upper_mark_eV": -10.8}, "As 4p": {"electrons_per_atom": 3.7, "centre_eV": -4.12, "lower_mark_eV": -5.4, "upper_mark_eV": -2.6}}, "states_at_the_fermi_level_per_eV_per_atom": 0.1, "mean_states_per_eV_per_atom_in_ranges_from_the_fermi_level": {"−1.5 to 0 eV": 0.44, "−0.3 to 0 eV": 0.13, "0 to 0.3 eV": 0.25, "0 to 1.5 eV": 0.65}, "shares_at_the_fermi_level_percent": {"Zr 4d": 91, "Sb 5p": 3, "As 4p": 2, "the rest": 4}, "states_at_the_fermi_level_per_eV_per_atom_of_its_element": {"Zr 4d": 0.19, "Sb 5s": 0.001, "Sb 5p": 0.014, "As 4s": 0.0, "As 4p": 0.007}}, "structure": {"cell": {"a": 3.889, "c": 20.525}, "sites": [["Zr", "3a", 0, 0, 0], ["Zr", "3a", 0, 0, 0.189], ["Sb", "3a", 0, 0, 0.4271], ["As", "3a", 0, 0, 0.5958]], "relaxed_in": "r²SCAN", "starting_structure": "a calculated one from the Alexandria database"}, "ground_state": {"method": "r²SCAN", "program": "our DFT code", "energy_above_hull_meV_per_atom": 47, "magnetic_order": "none"}, "notes_on_the_results": {"notes": ["Part of Zr 4d lies far down, among the s bands, which pull its lower mark down to −7.1 eV, so that isn't given as a value.", "Within 1.5 eV of the Fermi level the density of states, per eV and atom and averaged over about 0.1 eV, is highest (1.09) at +1.15 eV. Within 1.5 eV of the Fermi level it is lowest (0.079) at −0.05 eV.", "The remaining notes are on the crystal's structure and ground state.", "The crystal lies 47 meV per atom above another structure of this formula, one built by analogy with a form of Zr₂SbP, in space group P6_3/mmc."]}, "run_times": {"this_property": ["Our DFT code, r²SCAN single point with density of states (4 atoms, 11×11×11 k-mesh, 20×20×20 k-mesh for the density of states): 33 s on 16 vCPUs (Intel Xeon)."]}}